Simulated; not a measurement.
{"formula": "MgAl2SiN4", "space_group": "I-42m", "property": "point defect", "of": {"defect": "Si vacancy"}, "method": {"name": "HSE06 supercell at one k-point, with the atoms held where r²SCAN left them after a search in PBEsol, and corrected for its size", "program": "VASP 6.6.1, with our DFT code for the band gap and the permittivities, and pydefect 0.10.1 for the correction", "known_error": "This sort of defect wasn't checked systematically, but donors' levels deeper than 0.1 eV were 0.3 eV from measured ones on average, and anion vacancies' 0.5 eV; it binds localised holes less deeply than our study in r²SCAN, by up to 2 eV in the widest gaps."}, "notes": ["Charges from +4 to −4 were calculated, in a supercell of 80 atoms whose images lie 9.5 Å apart. There, at one mean-value k-point, away from Γ, VASP relaxed 60 defect structures with PBEsol, and then, with r²SCAN, the best at each charge that the defect held. A relaxation stops, often at its first step in the second functional, once it is predicted to gain under 4 meV more in the first or 8 meV in the second, and that gain is counted. One that runs out of steps may have up to 50 meV left. The size correction (after Kumagai and Oba) uses a static permittivity of 7.8 to 8.6 by axis.", "At a charge of −2 or above, the vacancy's holes can bond the anions around it in many ways. So further starting structures brought those anions together, or moved one towards the empty site. The most promising new structures, if any, were also relaxed in r²SCAN, and count where it finds them clearly lower. A still lower one isn't ruled out.", "The remaining notes are on the crystal's structure and ground state.", "The gap in r²SCAN is typically 20 to 30% too narrow, by our tests."], "caution": "Some of these results are doubtful; see the notes after them.", "values": {"host_band_gap_eV": 4.48, "stable_charges": null, "transition_levels": [{"charges": "+4/+3", "above_valence_band_eV": 0.36, "below_conduction_band_eV": 4.13}, {"charges": "+3/+2", "above_valence_band_eV": 1.05, "below_conduction_band_eV": 3.43}, {"charges": "+2/+1", "above_valence_band_eV": 1.96, "below_conduction_band_eV": 2.52}, {"charges": "+1/-1", "above_valence_band_eV": null, "below_conduction_band_eV": null}, {"charges": "-1/-2", "above_valence_band_eV": null, "below_conduction_band_eV": null}, {"charges": "-2/-3", "above_valence_band_eV": null, "below_conduction_band_eV": null}, {"charges": "-3/-4", "above_valence_band_eV": null, "below_conduction_band_eV": null}]}, "structure": {"cell": {"a": 4.466, "c": 8.417}, "sites": [["Mg", "2a", 0, 0, 0], ["Al", "4d", 0, 0.5, 0.25], ["Si", "2b", 0, 0, 0.5], ["N", "8i", 0.2211, 0.2211, 0.3737]], "relaxed_in": "r²SCAN", "starting_structure": "a calculated one from the Alexandria database"}, "ground_state": {"method": "r²SCAN", "program": "our DFT code", "energy_above_hull_meV_per_atom": 43, "magnetic_order": "none"}, "notes_on_the_results": {"notes": ["VASP then ran HSE06 on ten of the defect's structures and on the perfect cell, with the atoms held. Those are the states that were stable in r²SCAN or might become so, and the hybrid hasn't tested any other charge. The valence-band top is the perfect cell's highest level, moved by r²SCAN's step from its k-point to the true top, and the gap of 4.5 eV is HSE06's by our DFT code.", "At a charge of 0 its lowest structure was run only without spin, between two states that have spin. So a lower state there may have been missed, and the level that skips it isn't settled.", "A hybrid can put a charge's structures and spins in another order than r²SCAN does, and tends to favour bonds between anions. So any other one that r²SCAN had relaxed was to be repeated too, if by r²SCAN's differences of energy it would come within 0.2 eV of being stable in HSE06, or within 0.8 eV where it has more such bonds than r²SCAN's choice. That added one run, at a charge of 0. For the charge of 0, a state with two more such bonds and no unpaired electron lies 0.08 eV below the first one that HSE06 ran, and takes its place. r²SCAN had put it 0.35 eV above its own choice.", "The level (+4/+3) lies 0.36 eV above the valence-band top and 4.13 eV below the conduction-band bottom. (+3/+2) lies 1.05 eV above the valence-band top and 3.43 eV below the conduction-band bottom. (+2/+1) lies 1.96 eV above the valence-band top and 2.52 eV below the conduction-band bottom. (+1/−1) isn't settled, and came out 2.20 eV above the valence-band top and 2.28 eV below the conduction-band bottom. It takes more than one electron at once (negative U), and there the charge 0 lies 0.36 eV higher.", "At a charge of −4, its 4 nearest N (at first 1.75 Å away) move about 0.3 Å outwards. At a charge of −3, with one unpaired electron and 69% of the atoms' spin on one N, its 4 nearest N (at first 1.75 Å away) move about 0.3 Å outwards. At a charge of −2, with two unpaired electrons and 86% of the atoms' spin on four N, its 4 nearest N (at first 1.75 Å away) move about 0.25 Å outwards. At a charge of −1, with three unpaired electrons and 86% of the atoms' spin on four N, its 4 nearest N (at first 1.75 Å away) move about 0.25 Å outwards. At a charge of +1, with one unpaired electron and 37% of the atoms' spin on one N and one Al, one N atom nearby moves 1.9 Å, into the empty site, and then has 3 N at 1.51 to 1.54 Å. At a charge of +2, one N atom nearby moves 1.9 Å, into the empty site, and then has 3 N at 1.51 to 1.53 Å. At a charge of +3, with one unpaired electron and 56% of the atoms' spin on one N, one N atom nearby moves 2.1 Å, into the empty site, and then has 3 N at 1.44 Å. At a charge of +4, one N atom nearby moves 2.2 Å, into the empty site, and then has 3 N at 1.37 Å.", "At a charge of +4, HSE06 leaves a force of 1.1 eV/Å, net of any in the perfect cell, on an atom, so that state might gain up to some tenths of an eV by relaxing.", "Each charge's spin was chosen at a k-point that splits degenerate levels, and in PBEsol unless another came close there, so a higher one may be the true one. At a charge of +1, +2, +3 and +4 it has in effect become N on Si's site beside a vacancy of N. No barrier to that change was calculated, so a plain vacancy may persist, with other levels. Only the nearest neighbours are listed, so longer bonds may be left out.", "The study in r²SCAN has these doubts, which the hybrid hasn't tested. With the Fermi level at the conduction-band bottom, Al on Si's site and a distant vacancy of Al together cost 4.2 eV less, so there this vacancy may turn into such a pair.", "In the study in r²SCAN, the last hole at a charge of +4 is bound hardly more deeply, if at all, than one that traps itself in the perfect crystal, which gains 0.37 eV with its self-interaction avoided. So it may belong or pass to the host, and that charge may not be stable. HSE06 often makes so wide a gap too narrow, by a few tenths of an eV or, in the widest, by over 2 eV, so levels may lie further from one edge or both than is given, and one just inside the true gap may be missed.", "Separate calculations, on this crystal or similar ones, suggest that, at a charge of −2, −3 or −4, the vacancy may have a lower structure than this search found, in which an atom of another element has left its own site for the empty one. So the values that this is estimated to change most aren't given, and others may be off by some tenths of an eV. The other values and notes are for the structures that were found, which may persist behind a barrier that wasn't calculated."]}, "run_times": {"this_property": ["Our DFT code, r²SCAN single point (8 atoms, 5×5×5 k-mesh): 6 s on 4 vCPUs (AMD EPYC).", "Our DFT code, HSE06 single point with band energies (8 atoms, 75 k-points, bands at 4 k-points): 20 s on 16 vCPUs (AMD EPYC).", "Our DFT code, r²SCAN single point with band energies (8 atoms, 245 k-points, bands at 4 k-points): 7 s on 4 vCPUs (AMD EPYC).", "Our DFT code, r²SCAN DFPT Γ-point phonons, permittivity and Born charges with their ground state (8 atoms, 5×5×5 k-mesh, further k-points of its own for the field's response): 16 s on 4 vCPUs (Intel Xeon 6975P-C).", "pydefect, finite-size charge corrections, 79 runs: 2 to 4 s each on 4 vCPUs, summing to 3.7 min.", "Its runs, timed or not, include those on the perfect crystal, and the semilocal search for the defect's structures."]}}